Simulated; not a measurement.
{"series": "the Si vacancy in a stack of SiO₂ on the polar faces of 4H-SiC, by its depth at interface 1, the Si face, (0001), of 4H-SiC under SiO₂", "what_changes": "its depth, and with it the local bonds and strain, and the potential of any built-in field, which in a glass is an accident of this small cell", "about": "These values are gathered from the members' own records, and the series may have further members that aren't given here. A pair of members is compared in the methods that have both. The methods disagree on it if two put it in opposite orders, each by more than any stated margin, and it's otherwise too close to tell if one is within that margin. Signs are counted likewise. A percentage is null where the mean size is within the margin. Agreement between methods doesn't show that they're right.", "quantities": [{"quantity": "the level +2/+1, in eV over the valence edge of 4H-SiC", "methods_and_checks": ["Plane-wave PAW DFT, with waves that fade out about a cutoff of 510 eV and end at 561, the one k-point (¼, ¼, ¼) and 0.01 eV of Gaussian smearing. The meta-GGA r²SCAN and the screened hybrid HSE06 each relaxed all the atoms, at a fixed lattice. Each cell is a periodic stack of 200 to 350 atoms or so, and a charge's images are corrected for in a model of layered dielectrics. Each charge has the lowest form that a search found near that site with the charge kept at the defect. Where a level lies outside the stack's gap, one of its charges is only metastable, and may lie several eV over a form that gives its carrier to the bands. A layer's band edges are calculated apart, in the same functional on a k-mesh, and lined up by the potential at its inner atoms. They are the bulk material's, and lack a thin layer's confinement, though a monolayer's are those of the lone sheet. A crystal's have r²SCAN's shift from spin–orbit coupling, which nothing else has, and a glass's lie in the tails of its bands. Against 10 measured levels of dangling bonds at Si and SiC under SiO₂, HSE06 was 0.58 eV off on average (28% of the gap). That failed our check, as it did no better between like cases than predicting no change. On Si its +1/0 levels were on average 0.31 eV too low (28%), and its 0/−1 levels 0.13 eV too high (12%). On SiC those of a C adatom over a second-layer C, which may not be the measured centre, were 2.01 eV too high (62%). On the hollow site, which was tried afterwards, its +1/0 level was 0.43 eV too low (13%), and its 0/−1 level 0.92 eV too high (28%). Against 46 measured levels of main-group defects in bulk crystals, placed in the middle of such stacks' channels, HSE06 gave a value for 43, and was 0.13 eV off on average (7% of the gap). That missed our marks, but beat predicting no change between like cases. Against 24 measured levels of transition metals placed likewise, HSE06 was 0.18 eV off on average (13% of the gap). That passed our check. Against 9 measured levels in insulators, which are less surely assigned, HSE06 gave a value for 7, and was 0.54 eV off on average (8% of the insulator's calculated gap), mostly too low. That missed our marks, but beat predicting no change between like cases. Against 36 measured valence offsets at insulators, HSE06 was 0.73 eV off on average (36% of their size), mostly too low. That missed our marks, but beat predicting no change between like cases. HSE06's isotropic hyperfine couplings were a median of 22% from 9 measured ones. That missed our marks, but beat predicting no change between like cases."], "members": [{"member": "5.8 Å into the 4H-SiC from interface 1, the Si face, (0001), of 4H-SiC under SiO₂ (at Si119, which was bonded to four C)", "note": "In HSE06's charge +2, +1 and 0 a neighbouring C has moved into the vacant site and left its own, which makes another defect. So a level between such a charge and another joins two different defects. In charge −1 and −2 the atoms ended in different forms in HSE06 and r²SCAN, so part of their difference is one of structure.", "HSE06": 1.35, "HISS": 1.52, "TASK": 1.12, "r²SCAN": 0.96}, {"member": "3.2 Å into the 4H-SiC from interface 1, the Si face, (0001), of 4H-SiC under SiO₂ (at Si146, which was bonded to four C)", "note": "In HSE06's charge +2, +1 and 0 a neighbouring C has moved into the vacant site and left its own, which makes another defect. So a level between such a charge and another joins two different defects. In charge 0 the atoms ended in different forms in HSE06 and r²SCAN, so part of their difference is one of structure.", "HSE06": 1.16, "HISS": 1.32, "TASK": 0.89, "r²SCAN": 0.78}, {"member": "0.7 Å into the 4H-SiC from interface 1, the Si face, (0001), of 4H-SiC under SiO₂ (at Si177, which was bonded to three C and one O)", "note": "In HSE06's charge +2, +1 and 0 a neighbouring C has moved into the vacant site and left its own, which makes another defect. So a level between such a charge and another joins two different defects. In HSE06 these atoms have left their sites in the clean stack, by up to 3.3 Å: in charge +2, O277; in charge +1 and 0, O222; in charge −1, Si173. The energies and levels of such a charge include that rearrangement. In HSE06's charge −1 the defect's rebonding has left C155 short of a bond, about 5 Å away and 1.4 Å into the 4H-SiC from interface 1, the Si face, (0001), of 4H-SiC under SiO₂. In charge −1 an unpaired electron is centred there. In HSE06's charge −1 the defect's rebonding has left C158 short of a bond, about 4 Å away and 1.5 Å into the 4H-SiC from interface 1, the Si face, (0001), of 4H-SiC under SiO₂. In charge −1 an unpaired electron is centred there. A carrier on such an atom counts as staying at the defect, but the place given and the model of the images don't follow it there. A cell of twice the area moves HSE06's energy of charge −2 by +0.16 eV, −3 by +0.26 eV and −4 by +0.27 eV, so the values aren't converged to better than that.", "HSE06": 1.17, "HISS": 1.38, "TASK": 0.52, "r²SCAN": 0.62}], "agreement": {"margin": 0.05, "HISS against HSE06": {"on_each_member's_sign": {"agree": 3, "disagree": 0}, "on_each_pair's_order": {"agree": 2, "disagree": 0, "too_close_to_tell": 1}, "mean_difference": 0.18, "mean_absolute_difference_as_percent_of_the_mean_size": 14.7, "mean_absolute_difference_in_changes_between_members_as_percent_of_their_mean_size": 26.3}, "TASK against HSE06": {"on_each_member's_sign": {"agree": 3, "disagree": 0}, "on_each_pair's_order": {"agree": 2, "disagree": 0, "too_close_to_tell": 1}, "mean_difference": -0.383, "mean_absolute_difference_as_percent_of_the_mean_size": 31.2, "mean_absolute_difference_in_changes_between_members_as_percent_of_their_mean_size": 221.1}, "r²SCAN against HSE06": {"on_each_member's_sign": {"agree": 3, "disagree": 0}, "on_each_pair's_order": {"agree": 2, "disagree": 0, "too_close_to_tell": 1}, "mean_difference": -0.44, "mean_absolute_difference_as_percent_of_the_mean_size": 35.9, "mean_absolute_difference_in_changes_between_members_as_percent_of_their_mean_size": 89.5}}}, {"quantity": "the level +1/0, in eV over the valence edge of 4H-SiC", "methods_and_checks": ["Plane-wave PAW DFT, with waves that fade out about a cutoff of 510 eV and end at 561, the one k-point (¼, ¼, ¼) and 0.01 eV of Gaussian smearing. The meta-GGA r²SCAN and the screened hybrid HSE06 each relaxed all the atoms, at a fixed lattice. Each cell is a periodic stack of 200 to 350 atoms or so, and a charge's images are corrected for in a model of layered dielectrics. Each charge has the lowest form that a search found near that site with the charge kept at the defect. Where a level lies outside the stack's gap, one of its charges is only metastable, and may lie several eV over a form that gives its carrier to the bands. A layer's band edges are calculated apart, in the same functional on a k-mesh, and lined up by the potential at its inner atoms. They are the bulk material's, and lack a thin layer's confinement, though a monolayer's are those of the lone sheet. A crystal's have r²SCAN's shift from spin–orbit coupling, which nothing else has, and a glass's lie in the tails of its bands. Against 10 measured levels of dangling bonds at Si and SiC under SiO₂, HSE06 was 0.58 eV off on average (28% of the gap). That failed our check, as it did no better between like cases than predicting no change. On Si its +1/0 levels were on average 0.31 eV too low (28%), and its 0/−1 levels 0.13 eV too high (12%). On SiC those of a C adatom over a second-layer C, which may not be the measured centre, were 2.01 eV too high (62%). On the hollow site, which was tried afterwards, its +1/0 level was 0.43 eV too low (13%), and its 0/−1 level 0.92 eV too high (28%). Against 46 measured levels of main-group defects in bulk crystals, placed in the middle of such stacks' channels, HSE06 gave a value for 43, and was 0.13 eV off on average (7% of the gap). That missed our marks, but beat predicting no change between like cases. Against 24 measured levels of transition metals placed likewise, HSE06 was 0.18 eV off on average (13% of the gap). That passed our check. Against 9 measured levels in insulators, which are less surely assigned, HSE06 gave a value for 7, and was 0.54 eV off on average (8% of the insulator's calculated gap), mostly too low. That missed our marks, but beat predicting no change between like cases. Against 36 measured valence offsets at insulators, HSE06 was 0.73 eV off on average (36% of their size), mostly too low. That missed our marks, but beat predicting no change between like cases. HSE06's isotropic hyperfine couplings were a median of 22% from 9 measured ones. That missed our marks, but beat predicting no change between like cases."], "members": [{"member": "5.8 Å into the 4H-SiC from interface 1, the Si face, (0001), of 4H-SiC under SiO₂ (at Si119, which was bonded to four C)", "note": "In HSE06's charge +2, +1 and 0 a neighbouring C has moved into the vacant site and left its own, which makes another defect. So a level between such a charge and another joins two different defects. In charge −1 and −2 the atoms ended in different forms in HSE06 and r²SCAN, so part of their difference is one of structure.", "HSE06": 1.97, "HISS": 2.27, "TASK": 1.8, "r²SCAN": 1.59}, {"member": "3.2 Å into the 4H-SiC from interface 1, the Si face, (0001), of 4H-SiC under SiO₂ (at Si146, which was bonded to four C)", "note": "In HSE06 these two charges are never the lowest together. In HSE06's charge +2, +1 and 0 a neighbouring C has moved into the vacant site and left its own, which makes another defect. So a level between such a charge and another joins two different defects. In charge 0 the atoms ended in different forms in HSE06 and r²SCAN, so part of their difference is one of structure.", "HSE06": 2.29, "HISS": 2.73, "TASK": 1.9, "r²SCAN": 1.6}, {"member": "0.7 Å into the 4H-SiC from interface 1, the Si face, (0001), of 4H-SiC under SiO₂ (at Si177, which was bonded to three C and one O)", "note": "In HSE06's charge +2, +1 and 0 a neighbouring C has moved into the vacant site and left its own, which makes another defect. So a level between such a charge and another joins two different defects. In HSE06 these atoms have left their sites in the clean stack, by up to 3.3 Å: in charge +2, O277; in charge +1 and 0, O222; in charge −1, Si173. The energies and levels of such a charge include that rearrangement. In HSE06's charge −1 the defect's rebonding has left C155 short of a bond, about 5 Å away and 1.4 Å into the 4H-SiC from interface 1, the Si face, (0001), of 4H-SiC under SiO₂. In charge −1 an unpaired electron is centred there. In HSE06's charge −1 the defect's rebonding has left C158 short of a bond, about 4 Å away and 1.5 Å into the 4H-SiC from interface 1, the Si face, (0001), of 4H-SiC under SiO₂. In charge −1 an unpaired electron is centred there. A carrier on such an atom counts as staying at the defect, but the place given and the model of the images don't follow it there. A cell of twice the area moves HSE06's energy of charge −2 by +0.16 eV, −3 by +0.26 eV and −4 by +0.27 eV, so the values aren't converged to better than that.", "HSE06": 2.22, "HISS": 2.69, "TASK": 1.98, "r²SCAN": 1.85}], "agreement": {"margin": 0.05, "HISS against HSE06": {"on_each_member's_sign": {"agree": 3, "disagree": 0}, "on_each_pair's_order": {"agree": 2, "disagree": 0, "too_close_to_tell": 1}, "mean_difference": 0.403, "mean_absolute_difference_as_percent_of_the_mean_size": 18.7, "mean_absolute_difference_in_changes_between_members_as_percent_of_their_mean_size": 53.1}, "TASK against HSE06": {"on_each_member's_sign": {"agree": 3, "disagree": 0}, "on_each_pair's_order": {"agree": 2, "disagree": 1}, "mean_difference": -0.267, "mean_absolute_difference_as_percent_of_the_mean_size": 12.3, "mean_absolute_difference_in_changes_between_members_as_percent_of_their_mean_size": 68.8}, "r²SCAN against HSE06": {"on_each_member's_sign": {"agree": 3, "disagree": 0}, "on_each_pair's_order": {"agree": 1, "disagree": 1, "too_close_to_tell": 1}, "mean_difference": -0.48, "mean_absolute_difference_as_percent_of_the_mean_size": 22.2, "mean_absolute_difference_in_changes_between_members_as_percent_of_their_mean_size": 100.0}}}, {"quantity": "the level 0/−1, in eV over the valence edge of 4H-SiC", "methods_and_checks": ["Plane-wave PAW DFT, with waves that fade out about a cutoff of 510 eV and end at 561, the one k-point (¼, ¼, ¼) and 0.01 eV of Gaussian smearing. The meta-GGA r²SCAN and the screened hybrid HSE06 each relaxed all the atoms, at a fixed lattice. Each cell is a periodic stack of 200 to 350 atoms or so, and a charge's images are corrected for in a model of layered dielectrics. Each charge has the lowest form that a search found near that site with the charge kept at the defect. Where a level lies outside the stack's gap, one of its charges is only metastable, and may lie several eV over a form that gives its carrier to the bands. A layer's band edges are calculated apart, in the same functional on a k-mesh, and lined up by the potential at its inner atoms. They are the bulk material's, and lack a thin layer's confinement, though a monolayer's are those of the lone sheet. A crystal's have r²SCAN's shift from spin–orbit coupling, which nothing else has, and a glass's lie in the tails of its bands. Against 10 measured levels of dangling bonds at Si and SiC under SiO₂, HSE06 was 0.58 eV off on average (28% of the gap). That failed our check, as it did no better between like cases than predicting no change. On Si its +1/0 levels were on average 0.31 eV too low (28%), and its 0/−1 levels 0.13 eV too high (12%). On SiC those of a C adatom over a second-layer C, which may not be the measured centre, were 2.01 eV too high (62%). On the hollow site, which was tried afterwards, its +1/0 level was 0.43 eV too low (13%), and its 0/−1 level 0.92 eV too high (28%). Against 46 measured levels of main-group defects in bulk crystals, placed in the middle of such stacks' channels, HSE06 gave a value for 43, and was 0.13 eV off on average (7% of the gap). That missed our marks, but beat predicting no change between like cases. Against 24 measured levels of transition metals placed likewise, HSE06 was 0.18 eV off on average (13% of the gap). That passed our check. Against 9 measured levels in insulators, which are less surely assigned, HSE06 gave a value for 7, and was 0.54 eV off on average (8% of the insulator's calculated gap), mostly too low. That missed our marks, but beat predicting no change between like cases. Against 36 measured valence offsets at insulators, HSE06 was 0.73 eV off on average (36% of their size), mostly too low. That missed our marks, but beat predicting no change between like cases. HSE06's isotropic hyperfine couplings were a median of 22% from 9 measured ones. That missed our marks, but beat predicting no change between like cases."], "members": [{"member": "5.8 Å into the 4H-SiC from interface 1, the Si face, (0001), of 4H-SiC under SiO₂ (at Si119, which was bonded to four C)", "note": "In HSE06 these two charges are never the lowest together. In HSE06's charge +2, +1 and 0 a neighbouring C has moved into the vacant site and left its own, which makes another defect. So a level between such a charge and another joins two different defects. In charge −1 and −2 the atoms ended in different forms in HSE06 and r²SCAN, so part of their difference is one of structure.", "HSE06": 2.47, "HISS": 2.65, "TASK": 1.46, "r²SCAN": 1.77}, {"member": "3.2 Å into the 4H-SiC from interface 1, the Si face, (0001), of 4H-SiC under SiO₂ (at Si146, which was bonded to four C)", "note": "In HSE06 these two charges are never the lowest together. In HSE06's charge +2, +1 and 0 a neighbouring C has moved into the vacant site and left its own, which makes another defect. So a level between such a charge and another joins two different defects. In charge 0 the atoms ended in different forms in HSE06 and r²SCAN, so part of their difference is one of structure.", "HSE06": 1.45, "HISS": 1.29, "TASK": 0.41, "r²SCAN": 0.83}, {"member": "0.7 Å into the 4H-SiC from interface 1, the Si face, (0001), of 4H-SiC under SiO₂ (at Si177, which was bonded to three C and one O)", "note": "In HSE06 these two charges are never the lowest together. In HSE06's charge +2, +1 and 0 a neighbouring C has moved into the vacant site and left its own, which makes another defect. So a level between such a charge and another joins two different defects. In HSE06 these atoms have left their sites in the clean stack, by up to 3.3 Å: in charge +2, O277; in charge +1 and 0, O222; in charge −1, Si173. The energies and levels of such a charge include that rearrangement. In HSE06's charge −1 the defect's rebonding has left C155 short of a bond, about 5 Å away and 1.4 Å into the 4H-SiC from interface 1, the Si face, (0001), of 4H-SiC under SiO₂. In charge −1 an unpaired electron is centred there. In HSE06's charge −1 the defect's rebonding has left C158 short of a bond, about 4 Å away and 1.5 Å into the 4H-SiC from interface 1, the Si face, (0001), of 4H-SiC under SiO₂. In charge −1 an unpaired electron is centred there. A carrier on such an atom counts as staying at the defect, but the place given and the model of the images don't follow it there. A cell of twice the area moves HSE06's energy of charge −2 by +0.16 eV, −3 by +0.26 eV and −4 by +0.27 eV, so the values aren't converged to better than that.", "HSE06": 2.51, "HISS": 2.48, "TASK": 1.4, "r²SCAN": 1.61}], "agreement": {"margin": 0.05, "HISS against HSE06": {"on_each_member's_sign": {"agree": 3, "disagree": 0}, "on_each_pair's_order": {"agree": 2, "disagree": 0, "too_close_to_tell": 1}, "mean_difference": -0.00333, "mean_absolute_difference_as_percent_of_the_mean_size": 5.8, "mean_absolute_difference_in_changes_between_members_as_percent_of_their_mean_size": 32.1}, "TASK against HSE06": {"on_each_member's_sign": {"agree": 3, "disagree": 0}, "on_each_pair's_order": {"agree": 2, "disagree": 0, "too_close_to_tell": 1}, "mean_difference": -1.05, "mean_absolute_difference_as_percent_of_the_mean_size": 49.1, "mean_absolute_difference_in_changes_between_members_as_percent_of_their_mean_size": 9.4}, "r²SCAN against HSE06": {"on_each_member's_sign": {"agree": 3, "disagree": 0}, "on_each_pair's_order": {"agree": 2, "disagree": 0, "too_close_to_tell": 1}, "mean_difference": -0.74, "mean_absolute_difference_as_percent_of_the_mean_size": 34.5, "mean_absolute_difference_in_changes_between_members_as_percent_of_their_mean_size": 26.4}}}, {"quantity": "the level 0/−2, in eV over the valence edge of 4H-SiC", "methods_and_checks": ["Plane-wave PAW DFT, with waves that fade out about a cutoff of 510 eV and end at 561, the one k-point (¼, ¼, ¼) and 0.01 eV of Gaussian smearing. The meta-GGA r²SCAN and the screened hybrid HSE06 each relaxed all the atoms, at a fixed lattice. Each cell is a periodic stack of 200 to 350 atoms or so, and a charge's images are corrected for in a model of layered dielectrics. Each charge has the lowest form that a search found near that site with the charge kept at the defect. Where a level lies outside the stack's gap, one of its charges is only metastable, and may lie several eV over a form that gives its carrier to the bands. A layer's band edges are calculated apart, in the same functional on a k-mesh, and lined up by the potential at its inner atoms. They are the bulk material's, and lack a thin layer's confinement, though a monolayer's are those of the lone sheet. A crystal's have r²SCAN's shift from spin–orbit coupling, which nothing else has, and a glass's lie in the tails of its bands. Against 10 measured levels of dangling bonds at Si and SiC under SiO₂, HSE06 was 0.58 eV off on average (28% of the gap). That failed our check, as it did no better between like cases than predicting no change. On Si its +1/0 levels were on average 0.31 eV too low (28%), and its 0/−1 levels 0.13 eV too high (12%). On SiC those of a C adatom over a second-layer C, which may not be the measured centre, were 2.01 eV too high (62%). On the hollow site, which was tried afterwards, its +1/0 level was 0.43 eV too low (13%), and its 0/−1 level 0.92 eV too high (28%). Against 46 measured levels of main-group defects in bulk crystals, placed in the middle of such stacks' channels, HSE06 gave a value for 43, and was 0.13 eV off on average (7% of the gap). That missed our marks, but beat predicting no change between like cases. Against 24 measured levels of transition metals placed likewise, HSE06 was 0.18 eV off on average (13% of the gap). That passed our check. Against 9 measured levels in insulators, which are less surely assigned, HSE06 gave a value for 7, and was 0.54 eV off on average (8% of the insulator's calculated gap), mostly too low. That missed our marks, but beat predicting no change between like cases. Against 36 measured valence offsets at insulators, HSE06 was 0.73 eV off on average (36% of their size), mostly too low. That missed our marks, but beat predicting no change between like cases. HSE06's isotropic hyperfine couplings were a median of 22% from 9 measured ones. That missed our marks, but beat predicting no change between like cases."], "members": [{"member": "5.8 Å into the 4H-SiC from interface 1, the Si face, (0001), of 4H-SiC under SiO₂ (at Si119, which was bonded to four C)", "note": "In HSE06's charge +2, +1 and 0 a neighbouring C has moved into the vacant site and left its own, which makes another defect. So a level between such a charge and another joins two different defects. In charge −1 and −2 the atoms ended in different forms in HSE06 and r²SCAN, so part of their difference is one of structure.", "HSE06": 2.4, "HISS": 2.69, "TASK": 1.73, "r²SCAN": 1.89}, {"member": "0.7 Å into the 4H-SiC from interface 1, the Si face, (0001), of 4H-SiC under SiO₂ (at Si177, which was bonded to three C and one O)", "note": "In HSE06's charge +2, +1 and 0 a neighbouring C has moved into the vacant site and left its own, which makes another defect. So a level between such a charge and another joins two different defects. In HSE06 these atoms have left their sites in the clean stack, by up to 3.3 Å: in charge +2, O277; in charge +1 and 0, O222; in charge −1, Si173. The energies and levels of such a charge include that rearrangement. In HSE06's charge −1 the defect's rebonding has left C155 short of a bond, about 5 Å away and 1.4 Å into the 4H-SiC from interface 1, the Si face, (0001), of 4H-SiC under SiO₂. In charge −1 an unpaired electron is centred there. In HSE06's charge −1 the defect's rebonding has left C158 short of a bond, about 4 Å away and 1.5 Å into the 4H-SiC from interface 1, the Si face, (0001), of 4H-SiC under SiO₂. In charge −1 an unpaired electron is centred there. A carrier on such an atom counts as staying at the defect, but the place given and the model of the images don't follow it there. A cell of twice the area moves HSE06's energy of charge −2 by +0.16 eV, −3 by +0.26 eV and −4 by +0.27 eV, so the values aren't converged to better than that.", "HSE06": 2.29, "HISS": 2.56, "TASK": 1.53, "r²SCAN": 1.64}], "agreement": {"margin": 0.05, "HISS against HSE06": {"on_each_member's_sign": {"agree": 2, "disagree": 0}, "on_each_pair's_order": {"agree": 1, "disagree": 0}, "mean_difference": 0.28, "mean_absolute_difference_as_percent_of_the_mean_size": 11.9, "mean_absolute_difference_in_changes_between_members_as_percent_of_their_mean_size": 18.2}, "TASK against HSE06": {"on_each_member's_sign": {"agree": 2, "disagree": 0}, "on_each_pair's_order": {"agree": 1, "disagree": 0}, "mean_difference": -0.715, "mean_absolute_difference_as_percent_of_the_mean_size": 30.5, "mean_absolute_difference_in_changes_between_members_as_percent_of_their_mean_size": 81.8}, "r²SCAN against HSE06": {"on_each_member's_sign": {"agree": 2, "disagree": 0}, "on_each_pair's_order": {"agree": 1, "disagree": 0}, "mean_difference": -0.58, "mean_absolute_difference_as_percent_of_the_mean_size": 24.7, "mean_absolute_difference_in_changes_between_members_as_percent_of_their_mean_size": 127.3}}}, {"quantity": "the level −1/−2, in eV over the valence edge of 4H-SiC", "methods_and_checks": ["Plane-wave PAW DFT, with waves that fade out about a cutoff of 510 eV and end at 561, the one k-point (¼, ¼, ¼) and 0.01 eV of Gaussian smearing. The meta-GGA r²SCAN and the screened hybrid HSE06 each relaxed all the atoms, at a fixed lattice. Each cell is a periodic stack of 200 to 350 atoms or so, and a charge's images are corrected for in a model of layered dielectrics. Each charge has the lowest form that a search found near that site with the charge kept at the defect. Where a level lies outside the stack's gap, one of its charges is only metastable, and may lie several eV over a form that gives its carrier to the bands. A layer's band edges are calculated apart, in the same functional on a k-mesh, and lined up by the potential at its inner atoms. They are the bulk material's, and lack a thin layer's confinement, though a monolayer's are those of the lone sheet. A crystal's have r²SCAN's shift from spin–orbit coupling, which nothing else has, and a glass's lie in the tails of its bands. Against 10 measured levels of dangling bonds at Si and SiC under SiO₂, HSE06 was 0.58 eV off on average (28% of the gap). That failed our check, as it did no better between like cases than predicting no change. On Si its +1/0 levels were on average 0.31 eV too low (28%), and its 0/−1 levels 0.13 eV too high (12%). On SiC those of a C adatom over a second-layer C, which may not be the measured centre, were 2.01 eV too high (62%). On the hollow site, which was tried afterwards, its +1/0 level was 0.43 eV too low (13%), and its 0/−1 level 0.92 eV too high (28%). Against 46 measured levels of main-group defects in bulk crystals, placed in the middle of such stacks' channels, HSE06 gave a value for 43, and was 0.13 eV off on average (7% of the gap). That missed our marks, but beat predicting no change between like cases. Against 24 measured levels of transition metals placed likewise, HSE06 was 0.18 eV off on average (13% of the gap). That passed our check. Against 9 measured levels in insulators, which are less surely assigned, HSE06 gave a value for 7, and was 0.54 eV off on average (8% of the insulator's calculated gap), mostly too low. That missed our marks, but beat predicting no change between like cases. Against 36 measured valence offsets at insulators, HSE06 was 0.73 eV off on average (36% of their size), mostly too low. That missed our marks, but beat predicting no change between like cases. HSE06's isotropic hyperfine couplings were a median of 22% from 9 measured ones. That missed our marks, but beat predicting no change between like cases."], "members": [{"member": "5.8 Å into the 4H-SiC from interface 1, the Si face, (0001), of 4H-SiC under SiO₂ (at Si119, which was bonded to four C)", "note": "In HSE06 these two charges are never the lowest together. In HSE06's charge +2, +1 and 0 a neighbouring C has moved into the vacant site and left its own, which makes another defect. So a level between such a charge and another joins two different defects. In charge −1 and −2 the atoms ended in different forms in HSE06 and r²SCAN, so part of their difference is one of structure.", "HSE06": 2.33, "HISS": 2.73, "TASK": 2.0, "r²SCAN": 2.01}, {"member": "3.2 Å into the 4H-SiC from interface 1, the Si face, (0001), of 4H-SiC under SiO₂ (at Si146, which was bonded to four C)", "note": "In HSE06's charge +2, +1 and 0 a neighbouring C has moved into the vacant site and left its own, which makes another defect. So a level between such a charge and another joins two different defects. In charge 0 the atoms ended in different forms in HSE06 and r²SCAN, so part of their difference is one of structure.", "HSE06": 2.12, "HISS": 2.62, "TASK": 1.68, "r²SCAN": 1.72}, {"member": "0.7 Å into the 4H-SiC from interface 1, the Si face, (0001), of 4H-SiC under SiO₂ (at Si177, which was bonded to three C and one O)", "note": "In HSE06 these two charges are never the lowest together. In HSE06's charge +2, +1 and 0 a neighbouring C has moved into the vacant site and left its own, which makes another defect. So a level between such a charge and another joins two different defects. In HSE06 these atoms have left their sites in the clean stack, by up to 3.3 Å: in charge +2, O277; in charge +1 and 0, O222; in charge −1, Si173. The energies and levels of such a charge include that rearrangement. In HSE06's charge −1 the defect's rebonding has left C155 short of a bond, about 5 Å away and 1.4 Å into the 4H-SiC from interface 1, the Si face, (0001), of 4H-SiC under SiO₂. In charge −1 an unpaired electron is centred there. In HSE06's charge −1 the defect's rebonding has left C158 short of a bond, about 4 Å away and 1.5 Å into the 4H-SiC from interface 1, the Si face, (0001), of 4H-SiC under SiO₂. In charge −1 an unpaired electron is centred there. A carrier on such an atom counts as staying at the defect, but the place given and the model of the images don't follow it there. A cell of twice the area moves HSE06's energy of charge −2 by +0.16 eV, −3 by +0.26 eV and −4 by +0.27 eV, so the values aren't converged to better than that.", "HSE06": 2.06, "HISS": 2.63, "TASK": 1.66, "r²SCAN": 1.67}], "agreement": {"margin": 0.05, "HISS against HSE06": {"on_each_member's_sign": {"agree": 3, "disagree": 0}, "on_each_pair's_order": {"agree": 2, "disagree": 0, "too_close_to_tell": 1}, "mean_difference": 0.49, "mean_absolute_difference_as_percent_of_the_mean_size": 22.6, "mean_absolute_difference_in_changes_between_members_as_percent_of_their_mean_size": 63.0}, "TASK against HSE06": {"on_each_member's_sign": {"agree": 3, "disagree": 0}, "on_each_pair's_order": {"agree": 2, "disagree": 0, "too_close_to_tell": 1}, "mean_difference": -0.39, "mean_absolute_difference_as_percent_of_the_mean_size": 18.0, "mean_absolute_difference_in_changes_between_members_as_percent_of_their_mean_size": 40.7}, "r²SCAN against HSE06": {"on_each_member's_sign": {"agree": 3, "disagree": 0}, "on_each_pair's_order": {"agree": 2, "disagree": 0, "too_close_to_tell": 1}, "mean_difference": -0.37, "mean_absolute_difference_as_percent_of_the_mean_size": 17.1, "mean_absolute_difference_in_changes_between_members_as_percent_of_their_mean_size": 29.6}}}, {"quantity": "the level −2/−3, in eV over the valence edge of 4H-SiC", "methods_and_checks": ["Plane-wave PAW DFT, with waves that fade out about a cutoff of 510 eV and end at 561, the one k-point (¼, ¼, ¼) and 0.01 eV of Gaussian smearing. The meta-GGA r²SCAN and the screened hybrid HSE06 each relaxed all the atoms, at a fixed lattice. Each cell is a periodic stack of 200 to 350 atoms or so, and a charge's images are corrected for in a model of layered dielectrics. Each charge has the lowest form that a search found near that site with the charge kept at the defect. Where a level lies outside the stack's gap, one of its charges is only metastable, and may lie several eV over a form that gives its carrier to the bands. A layer's band edges are calculated apart, in the same functional on a k-mesh, and lined up by the potential at its inner atoms. They are the bulk material's, and lack a thin layer's confinement, though a monolayer's are those of the lone sheet. A crystal's have r²SCAN's shift from spin–orbit coupling, which nothing else has, and a glass's lie in the tails of its bands. Against 10 measured levels of dangling bonds at Si and SiC under SiO₂, HSE06 was 0.58 eV off on average (28% of the gap). That failed our check, as it did no better between like cases than predicting no change. On Si its +1/0 levels were on average 0.31 eV too low (28%), and its 0/−1 levels 0.13 eV too high (12%). On SiC those of a C adatom over a second-layer C, which may not be the measured centre, were 2.01 eV too high (62%). On the hollow site, which was tried afterwards, its +1/0 level was 0.43 eV too low (13%), and its 0/−1 level 0.92 eV too high (28%). Against 46 measured levels of main-group defects in bulk crystals, placed in the middle of such stacks' channels, HSE06 gave a value for 43, and was 0.13 eV off on average (7% of the gap). That missed our marks, but beat predicting no change between like cases. Against 24 measured levels of transition metals placed likewise, HSE06 was 0.18 eV off on average (13% of the gap). That passed our check. Against 9 measured levels in insulators, which are less surely assigned, HSE06 gave a value for 7, and was 0.54 eV off on average (8% of the insulator's calculated gap), mostly too low. That missed our marks, but beat predicting no change between like cases. Against 36 measured valence offsets at insulators, HSE06 was 0.73 eV off on average (36% of their size), mostly too low. That missed our marks, but beat predicting no change between like cases. HSE06's isotropic hyperfine couplings were a median of 22% from 9 measured ones. That missed our marks, but beat predicting no change between like cases."], "members": [{"member": "5.8 Å into the 4H-SiC from interface 1, the Si face, (0001), of 4H-SiC under SiO₂ (at Si119, which was bonded to four C)", "note": "In HSE06's charge +2, +1 and 0 a neighbouring C has moved into the vacant site and left its own, which makes another defect. So a level between such a charge and another joins two different defects. In charge −1 and −2 the atoms ended in different forms in HSE06 and r²SCAN, so part of their difference is one of structure.", "HSE06": 3.14, "HISS": 3.44, "TASK": 2.51, "r²SCAN": 2.51}, {"member": "3.2 Å into the 4H-SiC from interface 1, the Si face, (0001), of 4H-SiC under SiO₂ (at Si146, which was bonded to four C)", "note": "In HSE06's charge +2, +1 and 0 a neighbouring C has moved into the vacant site and left its own, which makes another defect. So a level between such a charge and another joins two different defects. In charge 0 the atoms ended in different forms in HSE06 and r²SCAN, so part of their difference is one of structure.", "HSE06": 2.75, "HISS": 3.11, "TASK": 2.4, "r²SCAN": 2.39}, {"member": "0.7 Å into the 4H-SiC from interface 1, the Si face, (0001), of 4H-SiC under SiO₂ (at Si177, which was bonded to three C and one O)", "note": "In HSE06's charge +2, +1 and 0 a neighbouring C has moved into the vacant site and left its own, which makes another defect. So a level between such a charge and another joins two different defects. In HSE06 these atoms have left their sites in the clean stack, by up to 3.3 Å: in charge +2, O277; in charge +1 and 0, O222; in charge −1, Si173. The energies and levels of such a charge include that rearrangement. In HSE06's charge −1 the defect's rebonding has left C155 short of a bond, about 5 Å away and 1.4 Å into the 4H-SiC from interface 1, the Si face, (0001), of 4H-SiC under SiO₂. In charge −1 an unpaired electron is centred there. In HSE06's charge −1 the defect's rebonding has left C158 short of a bond, about 4 Å away and 1.5 Å into the 4H-SiC from interface 1, the Si face, (0001), of 4H-SiC under SiO₂. In charge −1 an unpaired electron is centred there. A carrier on such an atom counts as staying at the defect, but the place given and the model of the images don't follow it there. A cell of twice the area moves HSE06's energy of charge −2 by +0.16 eV, −3 by +0.26 eV and −4 by +0.27 eV, so the values aren't converged to better than that.", "HSE06": 2.83, "HISS": 3.25, "TASK": 2.47, "r²SCAN": 2.46}], "agreement": {"margin": 0.05, "HISS against HSE06": {"on_each_member's_sign": {"agree": 3, "disagree": 0}, "on_each_pair's_order": {"agree": 3, "disagree": 0}, "mean_difference": 0.36, "mean_absolute_difference_as_percent_of_the_mean_size": 12.4, "mean_absolute_difference_in_changes_between_members_as_percent_of_their_mean_size": 30.8}, "TASK against HSE06": {"on_each_member's_sign": {"agree": 3, "disagree": 0}, "on_each_pair's_order": {"agree": 2, "disagree": 0, "too_close_to_tell": 1}, "mean_difference": -0.447, "mean_absolute_difference_as_percent_of_the_mean_size": 15.4, "mean_absolute_difference_in_changes_between_members_as_percent_of_their_mean_size": 71.8}, "r²SCAN against HSE06": {"on_each_member's_sign": {"agree": 3, "disagree": 0}, "on_each_pair's_order": {"agree": 2, "disagree": 0, "too_close_to_tell": 1}, "mean_difference": -0.453, "mean_absolute_difference_as_percent_of_the_mean_size": 15.6, "mean_absolute_difference_in_changes_between_members_as_percent_of_their_mean_size": 69.2}}}, {"quantity": "the formation energy of charge +2, in eV, with atoms exchanged with their elements and the Fermi level at the valence edge of 4H-SiC", "methods_and_checks": ["Plane-wave PAW DFT, with waves that fade out about a cutoff of 510 eV and end at 561, the one k-point (¼, ¼, ¼) and 0.01 eV of Gaussian smearing. The meta-GGA r²SCAN and the screened hybrid HSE06 each relaxed all the atoms, at a fixed lattice. Each cell is a periodic stack of 200 to 350 atoms or so, and a charge's images are corrected for in a model of layered dielectrics. Each charge has the lowest form that a search found near that site with the charge kept at the defect. Where a level lies outside the stack's gap, one of its charges is only metastable, and may lie several eV over a form that gives its carrier to the bands. A layer's band edges are calculated apart, in the same functional on a k-mesh, and lined up by the potential at its inner atoms. They are the bulk material's, and lack a thin layer's confinement, though a monolayer's are those of the lone sheet. A crystal's have r²SCAN's shift from spin–orbit coupling, which nothing else has, and a glass's lie in the tails of its bands. Against 10 measured levels of dangling bonds at Si and SiC under SiO₂, HSE06 was 0.58 eV off on average (28% of the gap). That failed our check, as it did no better between like cases than predicting no change. On Si its +1/0 levels were on average 0.31 eV too low (28%), and its 0/−1 levels 0.13 eV too high (12%). On SiC those of a C adatom over a second-layer C, which may not be the measured centre, were 2.01 eV too high (62%). On the hollow site, which was tried afterwards, its +1/0 level was 0.43 eV too low (13%), and its 0/−1 level 0.92 eV too high (28%). Against 46 measured levels of main-group defects in bulk crystals, placed in the middle of such stacks' channels, HSE06 gave a value for 43, and was 0.13 eV off on average (7% of the gap). That missed our marks, but beat predicting no change between like cases. Against 24 measured levels of transition metals placed likewise, HSE06 was 0.18 eV off on average (13% of the gap). That passed our check. Against 9 measured levels in insulators, which are less surely assigned, HSE06 gave a value for 7, and was 0.54 eV off on average (8% of the insulator's calculated gap), mostly too low. That missed our marks, but beat predicting no change between like cases. Against 36 measured valence offsets at insulators, HSE06 was 0.73 eV off on average (36% of their size), mostly too low. That missed our marks, but beat predicting no change between like cases. HSE06's isotropic hyperfine couplings were a median of 22% from 9 measured ones. That missed our marks, but beat predicting no change between like cases."], "members": [{"member": "5.8 Å into the 4H-SiC from interface 1, the Si face, (0001), of 4H-SiC under SiO₂ (at Si119, which was bonded to four C)", "note": "In HSE06's charge +2, +1 and 0 a neighbouring C has moved into the vacant site and left its own, which makes another defect. So a level between such a charge and another joins two different defects. In charge −1 and −2 the atoms ended in different forms in HSE06 and r²SCAN, so part of their difference is one of structure.", "HSE06": 3.36, "HISS": 3.37, "r²SCAN": 4.13}, {"member": "3.2 Å into the 4H-SiC from interface 1, the Si face, (0001), of 4H-SiC under SiO₂ (at Si146, which was bonded to four C)", "note": "In HSE06's charge +2, +1 and 0 a neighbouring C has moved into the vacant site and left its own, which makes another defect. So a level between such a charge and another joins two different defects. In charge 0 the atoms ended in different forms in HSE06 and r²SCAN, so part of their difference is one of structure.", "HSE06": 4.45, "HISS": 4.5, "r²SCAN": 5.19}, {"member": "0.7 Å into the 4H-SiC from interface 1, the Si face, (0001), of 4H-SiC under SiO₂ (at Si177, which was bonded to three C and one O)", "note": "In HSE06's charge +2, +1 and 0 a neighbouring C has moved into the vacant site and left its own, which makes another defect. So a level between such a charge and another joins two different defects. In HSE06 these atoms have left their sites in the clean stack, by up to 3.3 Å: in charge +2, O277; in charge +1 and 0, O222; in charge −1, Si173. The energies and levels of such a charge include that rearrangement. In HSE06's charge −1 the defect's rebonding has left C155 short of a bond, about 5 Å away and 1.4 Å into the 4H-SiC from interface 1, the Si face, (0001), of 4H-SiC under SiO₂. In charge −1 an unpaired electron is centred there. In HSE06's charge −1 the defect's rebonding has left C158 short of a bond, about 4 Å away and 1.5 Å into the 4H-SiC from interface 1, the Si face, (0001), of 4H-SiC under SiO₂. In charge −1 an unpaired electron is centred there. A carrier on such an atom counts as staying at the defect, but the place given and the model of the images don't follow it there. A cell of twice the area moves HSE06's energy of charge −2 by +0.16 eV, −3 by +0.26 eV and −4 by +0.27 eV, so the values aren't converged to better than that.", "HSE06": 3.73, "HISS": 3.57, "r²SCAN": 4.69}], "agreement": {"margin": 0.05, "all methods": {"on_each_member's_sign": {"agree": 3, "disagree": 0}, "on_each_pair's_order": {"agree": 3, "disagree": 0}}, "HISS against HSE06": {"on_each_member's_sign": {"agree": 3, "disagree": 0}, "on_each_pair's_order": {"agree": 3, "disagree": 0}, "mean_difference": -0.0333, "mean_absolute_difference_as_percent_of_the_mean_size": 1.9, "mean_absolute_difference_in_changes_between_members_as_percent_of_their_mean_size": 19.3}, "r²SCAN against HSE06": {"on_each_member's_sign": {"agree": 3, "disagree": 0}, "on_each_pair's_order": {"agree": 3, "disagree": 0}, "mean_difference": 0.823, "mean_absolute_difference_as_percent_of_the_mean_size": 21.4, "mean_absolute_difference_in_changes_between_members_as_percent_of_their_mean_size": 20.2}}}, {"quantity": "the formation energy of charge +1, in eV, with atoms exchanged with their elements and the Fermi level at the valence edge of 4H-SiC", "methods_and_checks": ["Plane-wave PAW DFT, with waves that fade out about a cutoff of 510 eV and end at 561, the one k-point (¼, ¼, ¼) and 0.01 eV of Gaussian smearing. The meta-GGA r²SCAN and the screened hybrid HSE06 each relaxed all the atoms, at a fixed lattice. Each cell is a periodic stack of 200 to 350 atoms or so, and a charge's images are corrected for in a model of layered dielectrics. Each charge has the lowest form that a search found near that site with the charge kept at the defect. Where a level lies outside the stack's gap, one of its charges is only metastable, and may lie several eV over a form that gives its carrier to the bands. A layer's band edges are calculated apart, in the same functional on a k-mesh, and lined up by the potential at its inner atoms. They are the bulk material's, and lack a thin layer's confinement, though a monolayer's are those of the lone sheet. A crystal's have r²SCAN's shift from spin–orbit coupling, which nothing else has, and a glass's lie in the tails of its bands. Against 10 measured levels of dangling bonds at Si and SiC under SiO₂, HSE06 was 0.58 eV off on average (28% of the gap). That failed our check, as it did no better between like cases than predicting no change. On Si its +1/0 levels were on average 0.31 eV too low (28%), and its 0/−1 levels 0.13 eV too high (12%). On SiC those of a C adatom over a second-layer C, which may not be the measured centre, were 2.01 eV too high (62%). On the hollow site, which was tried afterwards, its +1/0 level was 0.43 eV too low (13%), and its 0/−1 level 0.92 eV too high (28%). Against 46 measured levels of main-group defects in bulk crystals, placed in the middle of such stacks' channels, HSE06 gave a value for 43, and was 0.13 eV off on average (7% of the gap). That missed our marks, but beat predicting no change between like cases. Against 24 measured levels of transition metals placed likewise, HSE06 was 0.18 eV off on average (13% of the gap). That passed our check. Against 9 measured levels in insulators, which are less surely assigned, HSE06 gave a value for 7, and was 0.54 eV off on average (8% of the insulator's calculated gap), mostly too low. That missed our marks, but beat predicting no change between like cases. Against 36 measured valence offsets at insulators, HSE06 was 0.73 eV off on average (36% of their size), mostly too low. That missed our marks, but beat predicting no change between like cases. HSE06's isotropic hyperfine couplings were a median of 22% from 9 measured ones. That missed our marks, but beat predicting no change between like cases."], "members": [{"member": "5.8 Å into the 4H-SiC from interface 1, the Si face, (0001), of 4H-SiC under SiO₂ (at Si119, which was bonded to four C)", "note": "In HSE06's charge +2, +1 and 0 a neighbouring C has moved into the vacant site and left its own, which makes another defect. So a level between such a charge and another joins two different defects. In charge −1 and −2 the atoms ended in different forms in HSE06 and r²SCAN, so part of their difference is one of structure.", "HSE06": 4.71, "HISS": 4.89, "r²SCAN": 5.1}, {"member": "3.2 Å into the 4H-SiC from interface 1, the Si face, (0001), of 4H-SiC under SiO₂ (at Si146, which was bonded to four C)", "note": "In HSE06's charge +2, +1 and 0 a neighbouring C has moved into the vacant site and left its own, which makes another defect. So a level between such a charge and another joins two different defects. In charge 0 the atoms ended in different forms in HSE06 and r²SCAN, so part of their difference is one of structure.", "HSE06": 5.6, "HISS": 5.81, "r²SCAN": 5.97}, {"member": "0.7 Å into the 4H-SiC from interface 1, the Si face, (0001), of 4H-SiC under SiO₂ (at Si177, which was bonded to three C and one O)", "note": "In HSE06's charge +2, +1 and 0 a neighbouring C has moved into the vacant site and left its own, which makes another defect. So a level between such a charge and another joins two different defects. In HSE06 these atoms have left their sites in the clean stack, by up to 3.3 Å: in charge +2, O277; in charge +1 and 0, O222; in charge −1, Si173. The energies and levels of such a charge include that rearrangement. In HSE06's charge −1 the defect's rebonding has left C155 short of a bond, about 5 Å away and 1.4 Å into the 4H-SiC from interface 1, the Si face, (0001), of 4H-SiC under SiO₂. In charge −1 an unpaired electron is centred there. In HSE06's charge −1 the defect's rebonding has left C158 short of a bond, about 4 Å away and 1.5 Å into the 4H-SiC from interface 1, the Si face, (0001), of 4H-SiC under SiO₂. In charge −1 an unpaired electron is centred there. A carrier on such an atom counts as staying at the defect, but the place given and the model of the images don't follow it there. A cell of twice the area moves HSE06's energy of charge −2 by +0.16 eV, −3 by +0.26 eV and −4 by +0.27 eV, so the values aren't converged to better than that.", "HSE06": 4.91, "HISS": 4.95, "r²SCAN": 5.31}], "agreement": {"margin": 0.05, "all methods": {"on_each_member's_sign": {"agree": 3, "disagree": 0}, "on_each_pair's_order": {"agree": 3, "disagree": 0}}, "HISS against HSE06": {"on_each_member's_sign": {"agree": 3, "disagree": 0}, "on_each_pair's_order": {"agree": 3, "disagree": 0}, "mean_difference": 0.143, "mean_absolute_difference_as_percent_of_the_mean_size": 2.8, "mean_absolute_difference_in_changes_between_members_as_percent_of_their_mean_size": 19.1}, "r²SCAN against HSE06": {"on_each_member's_sign": {"agree": 3, "disagree": 0}, "on_each_pair's_order": {"agree": 3, "disagree": 0}, "mean_difference": 0.387, "mean_absolute_difference_as_percent_of_the_mean_size": 7.6, "mean_absolute_difference_in_changes_between_members_as_percent_of_their_mean_size": 3.4}}}, {"quantity": "the formation energy of charge 0, in eV, with atoms exchanged with their elements", "methods_and_checks": ["Plane-wave PAW DFT, with waves that fade out about a cutoff of 510 eV and end at 561, the one k-point (¼, ¼, ¼) and 0.01 eV of Gaussian smearing. The meta-GGA r²SCAN and the screened hybrid HSE06 each relaxed all the atoms, at a fixed lattice. Each cell is a periodic stack of 200 to 350 atoms or so, and a charge's images are corrected for in a model of layered dielectrics. Each charge has the lowest form that a search found near that site with the charge kept at the defect. Where a level lies outside the stack's gap, one of its charges is only metastable, and may lie several eV over a form that gives its carrier to the bands. A layer's band edges are calculated apart, in the same functional on a k-mesh, and lined up by the potential at its inner atoms. They are the bulk material's, and lack a thin layer's confinement, though a monolayer's are those of the lone sheet. A crystal's have r²SCAN's shift from spin–orbit coupling, which nothing else has, and a glass's lie in the tails of its bands. Against 10 measured levels of dangling bonds at Si and SiC under SiO₂, HSE06 was 0.58 eV off on average (28% of the gap). That failed our check, as it did no better between like cases than predicting no change. On Si its +1/0 levels were on average 0.31 eV too low (28%), and its 0/−1 levels 0.13 eV too high (12%). On SiC those of a C adatom over a second-layer C, which may not be the measured centre, were 2.01 eV too high (62%). On the hollow site, which was tried afterwards, its +1/0 level was 0.43 eV too low (13%), and its 0/−1 level 0.92 eV too high (28%). Against 46 measured levels of main-group defects in bulk crystals, placed in the middle of such stacks' channels, HSE06 gave a value for 43, and was 0.13 eV off on average (7% of the gap). That missed our marks, but beat predicting no change between like cases. Against 24 measured levels of transition metals placed likewise, HSE06 was 0.18 eV off on average (13% of the gap). That passed our check. Against 9 measured levels in insulators, which are less surely assigned, HSE06 gave a value for 7, and was 0.54 eV off on average (8% of the insulator's calculated gap), mostly too low. That missed our marks, but beat predicting no change between like cases. Against 36 measured valence offsets at insulators, HSE06 was 0.73 eV off on average (36% of their size), mostly too low. That missed our marks, but beat predicting no change between like cases. HSE06's isotropic hyperfine couplings were a median of 22% from 9 measured ones. That missed our marks, but beat predicting no change between like cases."], "members": [{"member": "5.8 Å into the 4H-SiC from interface 1, the Si face, (0001), of 4H-SiC under SiO₂ (at Si119, which was bonded to four C)", "note": "In HSE06's charge +2, +1 and 0 a neighbouring C has moved into the vacant site and left its own, which makes another defect. So a level between such a charge and another joins two different defects. In charge −1 and −2 the atoms ended in different forms in HSE06 and r²SCAN, so part of their difference is one of structure.", "HSE06": 6.68, "HISS": 7.16, "r²SCAN": 6.68}, {"member": "3.2 Å into the 4H-SiC from interface 1, the Si face, (0001), of 4H-SiC under SiO₂ (at Si146, which was bonded to four C)", "note": "In HSE06's charge +2, +1 and 0 a neighbouring C has moved into the vacant site and left its own, which makes another defect. So a level between such a charge and another joins two different defects. In charge 0 the atoms ended in different forms in HSE06 and r²SCAN, so part of their difference is one of structure.", "HSE06": 7.9, "HISS": 8.54, "r²SCAN": 7.58}, {"member": "0.7 Å into the 4H-SiC from interface 1, the Si face, (0001), of 4H-SiC under SiO₂ (at Si177, which was bonded to three C and one O)", "note": "In HSE06's charge +2, +1 and 0 a neighbouring C has moved into the vacant site and left its own, which makes another defect. So a level between such a charge and another joins two different defects. In HSE06 these atoms have left their sites in the clean stack, by up to 3.3 Å: in charge +2, O277; in charge +1 and 0, O222; in charge −1, Si173. The energies and levels of such a charge include that rearrangement. In HSE06's charge −1 the defect's rebonding has left C155 short of a bond, about 5 Å away and 1.4 Å into the 4H-SiC from interface 1, the Si face, (0001), of 4H-SiC under SiO₂. In charge −1 an unpaired electron is centred there. In HSE06's charge −1 the defect's rebonding has left C158 short of a bond, about 4 Å away and 1.5 Å into the 4H-SiC from interface 1, the Si face, (0001), of 4H-SiC under SiO₂. In charge −1 an unpaired electron is centred there. A carrier on such an atom counts as staying at the defect, but the place given and the model of the images don't follow it there. A cell of twice the area moves HSE06's energy of charge −2 by +0.16 eV, −3 by +0.26 eV and −4 by +0.27 eV, so the values aren't converged to better than that.", "HSE06": 7.13, "HISS": 7.64, "r²SCAN": 7.16}], "agreement": {"margin": 0.05, "all methods": {"on_each_member's_sign": {"agree": 3, "disagree": 0}, "on_each_pair's_order": {"agree": 3, "disagree": 0}}, "HISS against HSE06": {"on_each_member's_sign": {"agree": 3, "disagree": 0}, "on_each_pair's_order": {"agree": 3, "disagree": 0}, "mean_difference": 0.543, "mean_absolute_difference_as_percent_of_the_mean_size": 7.5, "mean_absolute_difference_in_changes_between_members_as_percent_of_their_mean_size": 13.1}, "r²SCAN against HSE06": {"on_each_member's_sign": {"agree": 3, "disagree": 0}, "on_each_pair's_order": {"agree": 3, "disagree": 0}, "mean_difference": -0.0967, "mean_absolute_difference_as_percent_of_the_mean_size": 1.6, "mean_absolute_difference_in_changes_between_members_as_percent_of_their_mean_size": 28.7}}}, {"quantity": "the formation energy of charge −1, in eV, with atoms exchanged with their elements and the Fermi level at the valence edge of 4H-SiC", "methods_and_checks": ["Plane-wave PAW DFT, with waves that fade out about a cutoff of 510 eV and end at 561, the one k-point (¼, ¼, ¼) and 0.01 eV of Gaussian smearing. The meta-GGA r²SCAN and the screened hybrid HSE06 each relaxed all the atoms, at a fixed lattice. Each cell is a periodic stack of 200 to 350 atoms or so, and a charge's images are corrected for in a model of layered dielectrics. Each charge has the lowest form that a search found near that site with the charge kept at the defect. Where a level lies outside the stack's gap, one of its charges is only metastable, and may lie several eV over a form that gives its carrier to the bands. A layer's band edges are calculated apart, in the same functional on a k-mesh, and lined up by the potential at its inner atoms. They are the bulk material's, and lack a thin layer's confinement, though a monolayer's are those of the lone sheet. A crystal's have r²SCAN's shift from spin–orbit coupling, which nothing else has, and a glass's lie in the tails of its bands. Against 10 measured levels of dangling bonds at Si and SiC under SiO₂, HSE06 was 0.58 eV off on average (28% of the gap). That failed our check, as it did no better between like cases than predicting no change. On Si its +1/0 levels were on average 0.31 eV too low (28%), and its 0/−1 levels 0.13 eV too high (12%). On SiC those of a C adatom over a second-layer C, which may not be the measured centre, were 2.01 eV too high (62%). On the hollow site, which was tried afterwards, its +1/0 level was 0.43 eV too low (13%), and its 0/−1 level 0.92 eV too high (28%). Against 46 measured levels of main-group defects in bulk crystals, placed in the middle of such stacks' channels, HSE06 gave a value for 43, and was 0.13 eV off on average (7% of the gap). That missed our marks, but beat predicting no change between like cases. Against 24 measured levels of transition metals placed likewise, HSE06 was 0.18 eV off on average (13% of the gap). That passed our check. Against 9 measured levels in insulators, which are less surely assigned, HSE06 gave a value for 7, and was 0.54 eV off on average (8% of the insulator's calculated gap), mostly too low. That missed our marks, but beat predicting no change between like cases. Against 36 measured valence offsets at insulators, HSE06 was 0.73 eV off on average (36% of their size), mostly too low. That missed our marks, but beat predicting no change between like cases. HSE06's isotropic hyperfine couplings were a median of 22% from 9 measured ones. That missed our marks, but beat predicting no change between like cases."], "members": [{"member": "5.8 Å into the 4H-SiC from interface 1, the Si face, (0001), of 4H-SiC under SiO₂ (at Si119, which was bonded to four C)", "note": "In HSE06's charge +2, +1 and 0 a neighbouring C has moved into the vacant site and left its own, which makes another defect. So a level between such a charge and another joins two different defects. In charge −1 and −2 the atoms ended in different forms in HSE06 and r²SCAN, so part of their difference is one of structure.", "HSE06": 9.15, "HISS": 9.81, "r²SCAN": 8.45}, {"member": "3.2 Å into the 4H-SiC from interface 1, the Si face, (0001), of 4H-SiC under SiO₂ (at Si146, which was bonded to four C)", "note": "In HSE06's charge +2, +1 and 0 a neighbouring C has moved into the vacant site and left its own, which makes another defect. So a level between such a charge and another joins two different defects. In charge 0 the atoms ended in different forms in HSE06 and r²SCAN, so part of their difference is one of structure.", "HSE06": 9.35, "HISS": 9.83, "r²SCAN": 8.41}, {"member": "0.7 Å into the 4H-SiC from interface 1, the Si face, (0001), of 4H-SiC under SiO₂ (at Si177, which was bonded to three C and one O)", "note": "In HSE06's charge +2, +1 and 0 a neighbouring C has moved into the vacant site and left its own, which makes another defect. So a level between such a charge and another joins two different defects. In HSE06 these atoms have left their sites in the clean stack, by up to 3.3 Å: in charge +2, O277; in charge +1 and 0, O222; in charge −1, Si173. The energies and levels of such a charge include that rearrangement. In HSE06's charge −1 the defect's rebonding has left C155 short of a bond, about 5 Å away and 1.4 Å into the 4H-SiC from interface 1, the Si face, (0001), of 4H-SiC under SiO₂. In charge −1 an unpaired electron is centred there. In HSE06's charge −1 the defect's rebonding has left C158 short of a bond, about 4 Å away and 1.5 Å into the 4H-SiC from interface 1, the Si face, (0001), of 4H-SiC under SiO₂. In charge −1 an unpaired electron is centred there. A carrier on such an atom counts as staying at the defect, but the place given and the model of the images don't follow it there. A cell of twice the area moves HSE06's energy of charge −2 by +0.16 eV, −3 by +0.26 eV and −4 by +0.27 eV, so the values aren't converged to better than that.", "HSE06": 9.64, "HISS": 10.13, "r²SCAN": 8.76}], "agreement": {"margin": 0.05, "all methods": {"on_each_member's_sign": {"agree": 3, "disagree": 0}, "on_each_pair's_order": {"agree": 2, "disagree": 0, "too_close_to_tell": 1}}, "HISS against HSE06": {"on_each_member's_sign": {"agree": 3, "disagree": 0}, "on_each_pair's_order": {"agree": 2, "disagree": 0, "too_close_to_tell": 1}, "mean_difference": 0.543, "mean_absolute_difference_as_percent_of_the_mean_size": 5.8, "mean_absolute_difference_in_changes_between_members_as_percent_of_their_mean_size": 36.7}, "r²SCAN against HSE06": {"on_each_member's_sign": {"agree": 3, "disagree": 0}, "on_each_pair's_order": {"agree": 2, "disagree": 0, "too_close_to_tell": 1}, "mean_difference": -0.84, "mean_absolute_difference_as_percent_of_the_mean_size": 9.0, "mean_absolute_difference_in_changes_between_members_as_percent_of_their_mean_size": 49.0}}}, {"quantity": "the formation energy of charge −2, in eV, with atoms exchanged with their elements and the Fermi level at the valence edge of 4H-SiC", "methods_and_checks": ["Plane-wave PAW DFT, with waves that fade out about a cutoff of 510 eV and end at 561, the one k-point (¼, ¼, ¼) and 0.01 eV of Gaussian smearing. The meta-GGA r²SCAN and the screened hybrid HSE06 each relaxed all the atoms, at a fixed lattice. Each cell is a periodic stack of 200 to 350 atoms or so, and a charge's images are corrected for in a model of layered dielectrics. Each charge has the lowest form that a search found near that site with the charge kept at the defect. Where a level lies outside the stack's gap, one of its charges is only metastable, and may lie several eV over a form that gives its carrier to the bands. A layer's band edges are calculated apart, in the same functional on a k-mesh, and lined up by the potential at its inner atoms. They are the bulk material's, and lack a thin layer's confinement, though a monolayer's are those of the lone sheet. A crystal's have r²SCAN's shift from spin–orbit coupling, which nothing else has, and a glass's lie in the tails of its bands. Against 10 measured levels of dangling bonds at Si and SiC under SiO₂, HSE06 was 0.58 eV off on average (28% of the gap). That failed our check, as it did no better between like cases than predicting no change. On Si its +1/0 levels were on average 0.31 eV too low (28%), and its 0/−1 levels 0.13 eV too high (12%). On SiC those of a C adatom over a second-layer C, which may not be the measured centre, were 2.01 eV too high (62%). On the hollow site, which was tried afterwards, its +1/0 level was 0.43 eV too low (13%), and its 0/−1 level 0.92 eV too high (28%). Against 46 measured levels of main-group defects in bulk crystals, placed in the middle of such stacks' channels, HSE06 gave a value for 43, and was 0.13 eV off on average (7% of the gap). That missed our marks, but beat predicting no change between like cases. Against 24 measured levels of transition metals placed likewise, HSE06 was 0.18 eV off on average (13% of the gap). That passed our check. Against 9 measured levels in insulators, which are less surely assigned, HSE06 gave a value for 7, and was 0.54 eV off on average (8% of the insulator's calculated gap), mostly too low. That missed our marks, but beat predicting no change between like cases. Against 36 measured valence offsets at insulators, HSE06 was 0.73 eV off on average (36% of their size), mostly too low. That missed our marks, but beat predicting no change between like cases. HSE06's isotropic hyperfine couplings were a median of 22% from 9 measured ones. That missed our marks, but beat predicting no change between like cases."], "members": [{"member": "5.8 Å into the 4H-SiC from interface 1, the Si face, (0001), of 4H-SiC under SiO₂ (at Si119, which was bonded to four C)", "note": "In HSE06's charge +2, +1 and 0 a neighbouring C has moved into the vacant site and left its own, which makes another defect. So a level between such a charge and another joins two different defects. In charge −1 and −2 the atoms ended in different forms in HSE06 and r²SCAN, so part of their difference is one of structure.", "HSE06": 11.48, "HISS": 12.54, "r²SCAN": 10.46}, {"member": "3.2 Å into the 4H-SiC from interface 1, the Si face, (0001), of 4H-SiC under SiO₂ (at Si146, which was bonded to four C)", "note": "In HSE06's charge +2, +1 and 0 a neighbouring C has moved into the vacant site and left its own, which makes another defect. So a level between such a charge and another joins two different defects. In charge 0 the atoms ended in different forms in HSE06 and r²SCAN, so part of their difference is one of structure.", "HSE06": 11.46, "HISS": 12.45, "r²SCAN": 10.13}, {"member": "0.7 Å into the 4H-SiC from interface 1, the Si face, (0001), of 4H-SiC under SiO₂ (at Si177, which was bonded to three C and one O)", "note": "In HSE06's charge +2, +1 and 0 a neighbouring C has moved into the vacant site and left its own, which makes another defect. So a level between such a charge and another joins two different defects. In HSE06 these atoms have left their sites in the clean stack, by up to 3.3 Å: in charge +2, O277; in charge +1 and 0, O222; in charge −1, Si173. The energies and levels of such a charge include that rearrangement. In HSE06's charge −1 the defect's rebonding has left C155 short of a bond, about 5 Å away and 1.4 Å into the 4H-SiC from interface 1, the Si face, (0001), of 4H-SiC under SiO₂. In charge −1 an unpaired electron is centred there. In HSE06's charge −1 the defect's rebonding has left C158 short of a bond, about 4 Å away and 1.5 Å into the 4H-SiC from interface 1, the Si face, (0001), of 4H-SiC under SiO₂. In charge −1 an unpaired electron is centred there. A carrier on such an atom counts as staying at the defect, but the place given and the model of the images don't follow it there. A cell of twice the area moves HSE06's energy of charge −2 by +0.16 eV, −3 by +0.26 eV and −4 by +0.27 eV, so the values aren't converged to better than that.", "HSE06": 11.71, "HISS": 12.76, "r²SCAN": 10.44}], "agreement": {"margin": 0.05, "all methods": {"on_each_member's_sign": {"agree": 3, "disagree": 0}, "on_each_pair's_order": {"agree": 1, "disagree": 0, "too_close_to_tell": 2}}, "HISS against HSE06": {"on_each_member's_sign": {"agree": 3, "disagree": 0}, "on_each_pair's_order": {"agree": 2, "disagree": 0, "too_close_to_tell": 1}, "mean_difference": 1.03, "mean_absolute_difference_as_percent_of_the_mean_size": 8.9, "mean_absolute_difference_in_changes_between_members_as_percent_of_their_mean_size": 28.0}, "r²SCAN against HSE06": {"on_each_member's_sign": {"agree": 3, "disagree": 0}, "on_each_pair's_order": {"agree": 1, "disagree": 0, "too_close_to_tell": 2}, "mean_difference": -1.21, "mean_absolute_difference_as_percent_of_the_mean_size": 10.4, "mean_absolute_difference_in_changes_between_members_as_percent_of_their_mean_size": 124.0}}}, {"quantity": "the formation energy of charge −3, in eV, with atoms exchanged with their elements and the Fermi level at the valence edge of 4H-SiC", "methods_and_checks": ["Plane-wave PAW DFT, with waves that fade out about a cutoff of 510 eV and end at 561, the one k-point (¼, ¼, ¼) and 0.01 eV of Gaussian smearing. The meta-GGA r²SCAN and the screened hybrid HSE06 each relaxed all the atoms, at a fixed lattice. Each cell is a periodic stack of 200 to 350 atoms or so, and a charge's images are corrected for in a model of layered dielectrics. Each charge has the lowest form that a search found near that site with the charge kept at the defect. Where a level lies outside the stack's gap, one of its charges is only metastable, and may lie several eV over a form that gives its carrier to the bands. A layer's band edges are calculated apart, in the same functional on a k-mesh, and lined up by the potential at its inner atoms. They are the bulk material's, and lack a thin layer's confinement, though a monolayer's are those of the lone sheet. A crystal's have r²SCAN's shift from spin–orbit coupling, which nothing else has, and a glass's lie in the tails of its bands. Against 10 measured levels of dangling bonds at Si and SiC under SiO₂, HSE06 was 0.58 eV off on average (28% of the gap). That failed our check, as it did no better between like cases than predicting no change. On Si its +1/0 levels were on average 0.31 eV too low (28%), and its 0/−1 levels 0.13 eV too high (12%). On SiC those of a C adatom over a second-layer C, which may not be the measured centre, were 2.01 eV too high (62%). On the hollow site, which was tried afterwards, its +1/0 level was 0.43 eV too low (13%), and its 0/−1 level 0.92 eV too high (28%). Against 46 measured levels of main-group defects in bulk crystals, placed in the middle of such stacks' channels, HSE06 gave a value for 43, and was 0.13 eV off on average (7% of the gap). That missed our marks, but beat predicting no change between like cases. Against 24 measured levels of transition metals placed likewise, HSE06 was 0.18 eV off on average (13% of the gap). That passed our check. Against 9 measured levels in insulators, which are less surely assigned, HSE06 gave a value for 7, and was 0.54 eV off on average (8% of the insulator's calculated gap), mostly too low. That missed our marks, but beat predicting no change between like cases. Against 36 measured valence offsets at insulators, HSE06 was 0.73 eV off on average (36% of their size), mostly too low. That missed our marks, but beat predicting no change between like cases. HSE06's isotropic hyperfine couplings were a median of 22% from 9 measured ones. That missed our marks, but beat predicting no change between like cases."], "members": [{"member": "5.8 Å into the 4H-SiC from interface 1, the Si face, (0001), of 4H-SiC under SiO₂ (at Si119, which was bonded to four C)", "note": "In HSE06's charge +2, +1 and 0 a neighbouring C has moved into the vacant site and left its own, which makes another defect. So a level between such a charge and another joins two different defects. In charge −1 and −2 the atoms ended in different forms in HSE06 and r²SCAN, so part of their difference is one of structure.", "HSE06": 14.61, "HISS": 15.98, "r²SCAN": 12.98}, {"member": "3.2 Å into the 4H-SiC from interface 1, the Si face, (0001), of 4H-SiC under SiO₂ (at Si146, which was bonded to four C)", "note": "In HSE06's charge +2, +1 and 0 a neighbouring C has moved into the vacant site and left its own, which makes another defect. So a level between such a charge and another joins two different defects. In charge 0 the atoms ended in different forms in HSE06 and r²SCAN, so part of their difference is one of structure.", "HSE06": 14.21, "HISS": 15.57, "r²SCAN": 12.52}, {"member": "0.7 Å into the 4H-SiC from interface 1, the Si face, (0001), of 4H-SiC under SiO₂ (at Si177, which was bonded to three C and one O)", "note": "In HSE06's charge +2, +1 and 0 a neighbouring C has moved into the vacant site and left its own, which makes another defect. So a level between such a charge and another joins two different defects. In HSE06 these atoms have left their sites in the clean stack, by up to 3.3 Å: in charge +2, O277; in charge +1 and 0, O222; in charge −1, Si173. The energies and levels of such a charge include that rearrangement. In HSE06's charge −1 the defect's rebonding has left C155 short of a bond, about 5 Å away and 1.4 Å into the 4H-SiC from interface 1, the Si face, (0001), of 4H-SiC under SiO₂. In charge −1 an unpaired electron is centred there. In HSE06's charge −1 the defect's rebonding has left C158 short of a bond, about 4 Å away and 1.5 Å into the 4H-SiC from interface 1, the Si face, (0001), of 4H-SiC under SiO₂. In charge −1 an unpaired electron is centred there. A carrier on such an atom counts as staying at the defect, but the place given and the model of the images don't follow it there. A cell of twice the area moves HSE06's energy of charge −2 by +0.16 eV, −3 by +0.26 eV and −4 by +0.27 eV, so the values aren't converged to better than that.", "HSE06": 14.54, "HISS": 16.0, "r²SCAN": 12.89}], "agreement": {"margin": 0.05, "all methods": {"on_each_member's_sign": {"agree": 3, "disagree": 0}, "on_each_pair's_order": {"agree": 2, "disagree": 0, "too_close_to_tell": 1}}, "HISS against HSE06": {"on_each_member's_sign": {"agree": 3, "disagree": 0}, "on_each_pair's_order": {"agree": 2, "disagree": 0, "too_close_to_tell": 1}, "mean_difference": 1.4, "mean_absolute_difference_as_percent_of_the_mean_size": 9.7, "mean_absolute_difference_in_changes_between_members_as_percent_of_their_mean_size": 25.0}, "r²SCAN against HSE06": {"on_each_member's_sign": {"agree": 3, "disagree": 0}, "on_each_pair's_order": {"agree": 3, "disagree": 0}, "mean_difference": -1.66, "mean_absolute_difference_as_percent_of_the_mean_size": 11.5, "mean_absolute_difference_in_changes_between_members_as_percent_of_their_mean_size": 15.0}}}, {"quantity": "the level −3/−4, in eV over the valence edge of 4H-SiC", "methods_and_checks": ["Plane-wave PAW DFT, with waves that fade out about a cutoff of 510 eV and end at 561, the one k-point (¼, ¼, ¼) and 0.01 eV of Gaussian smearing. The meta-GGA r²SCAN and the screened hybrid HSE06 each relaxed all the atoms, at a fixed lattice. Each cell is a periodic stack of 200 to 350 atoms or so, and a charge's images are corrected for in a model of layered dielectrics. Each charge has the lowest form that a search found near that site with the charge kept at the defect. Where a level lies outside the stack's gap, one of its charges is only metastable, and may lie several eV over a form that gives its carrier to the bands. A layer's band edges are calculated apart, in the same functional on a k-mesh, and lined up by the potential at its inner atoms. They are the bulk material's, and lack a thin layer's confinement, though a monolayer's are those of the lone sheet. A crystal's have r²SCAN's shift from spin–orbit coupling, which nothing else has, and a glass's lie in the tails of its bands. Against 10 measured levels of dangling bonds at Si and SiC under SiO₂, HSE06 was 0.58 eV off on average (28% of the gap). That failed our check, as it did no better between like cases than predicting no change. On Si its +1/0 levels were on average 0.31 eV too low (28%), and its 0/−1 levels 0.13 eV too high (12%). On SiC those of a C adatom over a second-layer C, which may not be the measured centre, were 2.01 eV too high (62%). On the hollow site, which was tried afterwards, its +1/0 level was 0.43 eV too low (13%), and its 0/−1 level 0.92 eV too high (28%). Against 46 measured levels of main-group defects in bulk crystals, placed in the middle of such stacks' channels, HSE06 gave a value for 43, and was 0.13 eV off on average (7% of the gap). That missed our marks, but beat predicting no change between like cases. Against 24 measured levels of transition metals placed likewise, HSE06 was 0.18 eV off on average (13% of the gap). That passed our check. Against 9 measured levels in insulators, which are less surely assigned, HSE06 gave a value for 7, and was 0.54 eV off on average (8% of the insulator's calculated gap), mostly too low. That missed our marks, but beat predicting no change between like cases. Against 36 measured valence offsets at insulators, HSE06 was 0.73 eV off on average (36% of their size), mostly too low. That missed our marks, but beat predicting no change between like cases. HSE06's isotropic hyperfine couplings were a median of 22% from 9 measured ones. That missed our marks, but beat predicting no change between like cases."], "members": [{"member": "3.2 Å into the 4H-SiC from interface 1, the Si face, (0001), of 4H-SiC under SiO₂ (at Si146, which was bonded to four C)", "note": "In HSE06's charge +2, +1 and 0 a neighbouring C has moved into the vacant site and left its own, which makes another defect. So a level between such a charge and another joins two different defects. In charge 0 the atoms ended in different forms in HSE06 and r²SCAN, so part of their difference is one of structure.", "HSE06": 3.25, "HISS": 3.73, "TASK": 2.94, "r²SCAN": 2.89}, {"member": "0.7 Å into the 4H-SiC from interface 1, the Si face, (0001), of 4H-SiC under SiO₂ (at Si177, which was bonded to three C and one O)", "note": "In HSE06's charge +2, +1 and 0 a neighbouring C has moved into the vacant site and left its own, which makes another defect. So a level between such a charge and another joins two different defects. In HSE06 these atoms have left their sites in the clean stack, by up to 3.3 Å: in charge +2, O277; in charge +1 and 0, O222; in charge −1, Si173. The energies and levels of such a charge include that rearrangement. In HSE06's charge −1 the defect's rebonding has left C155 short of a bond, about 5 Å away and 1.4 Å into the 4H-SiC from interface 1, the Si face, (0001), of 4H-SiC under SiO₂. In charge −1 an unpaired electron is centred there. In HSE06's charge −1 the defect's rebonding has left C158 short of a bond, about 4 Å away and 1.5 Å into the 4H-SiC from interface 1, the Si face, (0001), of 4H-SiC under SiO₂. In charge −1 an unpaired electron is centred there. A carrier on such an atom counts as staying at the defect, but the place given and the model of the images don't follow it there. A cell of twice the area moves HSE06's energy of charge −2 by +0.16 eV, −3 by +0.26 eV and −4 by +0.27 eV, so the values aren't converged to better than that.", "HSE06": 3.45, "HISS": 3.98, "TASK": 3.09, "r²SCAN": 3.05}], "agreement": {"margin": 0.05, "HISS against HSE06": {"on_each_member's_sign": {"agree": 2, "disagree": 0}, "on_each_pair's_order": {"agree": 1, "disagree": 0}, "mean_difference": 0.505, "mean_absolute_difference_as_percent_of_the_mean_size": 15.1, "mean_absolute_difference_in_changes_between_members_as_percent_of_their_mean_size": 25.0}, "TASK against HSE06": {"on_each_member's_sign": {"agree": 2, "disagree": 0}, "on_each_pair's_order": {"agree": 1, "disagree": 0}, "mean_difference": -0.335, "mean_absolute_difference_as_percent_of_the_mean_size": 10.0, "mean_absolute_difference_in_changes_between_members_as_percent_of_their_mean_size": 25.0}, "r²SCAN against HSE06": {"on_each_member's_sign": {"agree": 2, "disagree": 0}, "on_each_pair's_order": {"agree": 1, "disagree": 0}, "mean_difference": -0.38, "mean_absolute_difference_as_percent_of_the_mean_size": 11.3, "mean_absolute_difference_in_changes_between_members_as_percent_of_their_mean_size": 20.0}}}, {"quantity": "the formation energy of charge −4, in eV, with atoms exchanged with their elements and the Fermi level at the valence edge of 4H-SiC", "methods_and_checks": ["Plane-wave PAW DFT, with waves that fade out about a cutoff of 510 eV and end at 561, the one k-point (¼, ¼, ¼) and 0.01 eV of Gaussian smearing. The meta-GGA r²SCAN and the screened hybrid HSE06 each relaxed all the atoms, at a fixed lattice. Each cell is a periodic stack of 200 to 350 atoms or so, and a charge's images are corrected for in a model of layered dielectrics. Each charge has the lowest form that a search found near that site with the charge kept at the defect. Where a level lies outside the stack's gap, one of its charges is only metastable, and may lie several eV over a form that gives its carrier to the bands. A layer's band edges are calculated apart, in the same functional on a k-mesh, and lined up by the potential at its inner atoms. They are the bulk material's, and lack a thin layer's confinement, though a monolayer's are those of the lone sheet. A crystal's have r²SCAN's shift from spin–orbit coupling, which nothing else has, and a glass's lie in the tails of its bands. Against 10 measured levels of dangling bonds at Si and SiC under SiO₂, HSE06 was 0.58 eV off on average (28% of the gap). That failed our check, as it did no better between like cases than predicting no change. On Si its +1/0 levels were on average 0.31 eV too low (28%), and its 0/−1 levels 0.13 eV too high (12%). On SiC those of a C adatom over a second-layer C, which may not be the measured centre, were 2.01 eV too high (62%). On the hollow site, which was tried afterwards, its +1/0 level was 0.43 eV too low (13%), and its 0/−1 level 0.92 eV too high (28%). Against 46 measured levels of main-group defects in bulk crystals, placed in the middle of such stacks' channels, HSE06 gave a value for 43, and was 0.13 eV off on average (7% of the gap). That missed our marks, but beat predicting no change between like cases. Against 24 measured levels of transition metals placed likewise, HSE06 was 0.18 eV off on average (13% of the gap). That passed our check. Against 9 measured levels in insulators, which are less surely assigned, HSE06 gave a value for 7, and was 0.54 eV off on average (8% of the insulator's calculated gap), mostly too low. That missed our marks, but beat predicting no change between like cases. Against 36 measured valence offsets at insulators, HSE06 was 0.73 eV off on average (36% of their size), mostly too low. That missed our marks, but beat predicting no change between like cases. HSE06's isotropic hyperfine couplings were a median of 22% from 9 measured ones. That missed our marks, but beat predicting no change between like cases."], "members": [{"member": "3.2 Å into the 4H-SiC from interface 1, the Si face, (0001), of 4H-SiC under SiO₂ (at Si146, which was bonded to four C)", "note": "In HSE06's charge +2, +1 and 0 a neighbouring C has moved into the vacant site and left its own, which makes another defect. So a level between such a charge and another joins two different defects. In charge 0 the atoms ended in different forms in HSE06 and r²SCAN, so part of their difference is one of structure.", "HSE06": 17.46, "HISS": 19.29, "r²SCAN": 15.4}, {"member": "0.7 Å into the 4H-SiC from interface 1, the Si face, (0001), of 4H-SiC under SiO₂ (at Si177, which was bonded to three C and one O)", "note": "In HSE06's charge +2, +1 and 0 a neighbouring C has moved into the vacant site and left its own, which makes another defect. So a level between such a charge and another joins two different defects. In HSE06 these atoms have left their sites in the clean stack, by up to 3.3 Å: in charge +2, O277; in charge +1 and 0, O222; in charge −1, Si173. The energies and levels of such a charge include that rearrangement. In HSE06's charge −1 the defect's rebonding has left C155 short of a bond, about 5 Å away and 1.4 Å into the 4H-SiC from interface 1, the Si face, (0001), of 4H-SiC under SiO₂. In charge −1 an unpaired electron is centred there. In HSE06's charge −1 the defect's rebonding has left C158 short of a bond, about 4 Å away and 1.5 Å into the 4H-SiC from interface 1, the Si face, (0001), of 4H-SiC under SiO₂. In charge −1 an unpaired electron is centred there. A carrier on such an atom counts as staying at the defect, but the place given and the model of the images don't follow it there. A cell of twice the area moves HSE06's energy of charge −2 by +0.16 eV, −3 by +0.26 eV and −4 by +0.27 eV, so the values aren't converged to better than that.", "HSE06": 17.99, "HISS": 19.98, "r²SCAN": 15.94}], "agreement": {"margin": 0.05, "all methods": {"on_each_member's_sign": {"agree": 2, "disagree": 0}, "on_each_pair's_order": {"agree": 1, "disagree": 0}}, "HISS against HSE06": {"on_each_member's_sign": {"agree": 2, "disagree": 0}, "on_each_pair's_order": {"agree": 1, "disagree": 0}, "mean_difference": 1.91, "mean_absolute_difference_as_percent_of_the_mean_size": 10.8, "mean_absolute_difference_in_changes_between_members_as_percent_of_their_mean_size": 30.2}, "r²SCAN against HSE06": {"on_each_member's_sign": {"agree": 2, "disagree": 0}, "on_each_pair's_order": {"agree": 1, "disagree": 0}, "mean_difference": -2.05, "mean_absolute_difference_as_percent_of_the_mean_size": 11.6, "mean_absolute_difference_in_changes_between_members_as_percent_of_their_mean_size": 1.9}}}]}